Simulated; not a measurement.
{"material": "amorphous Ti₀.₈Al₀.₂O₁.₃₈N₀.₃₅ on GaN", "family": "amorphous insulators on GaN and silicon carbide", "design": {"channel": "GaN", "host": "Ti", "guest": "Al", "share": 0.2, "nitrogen": 0.2}, "what": "one periodic stack of amorphous Ti₀.₈Al₀.₂O₁.₃₈N₀.₃₅ and GaN(0001), with two interfaces", "formula": "Al9Ga120Ti36H18N137O69", "method": "Quenched from the melt with the learned potential PET-MAD, and partly relaxed in r²SCAN with the channel's inner planes held. The barriers use this stack's line-up, HSE06 edges for the channel, and dielectric-dependent PBE0 edges for the vibrating glass. The channel is two mirrored halves, whose backs are capped with hydrogen and face each other across a gap.", "check_against_measurements": {"summary": "Barriers for holes were compared with 18 photoemission values from three groups, mostly of simple oxides on GaN. A change of insulator within one group's values was 0.63 eV off, against 1.03 eV for predicting no change, but among the metal oxides alone it was hardly better than predicting no change. Barriers for electrons failed the same check (1.6 eV off, no better than no change), and oxynitrides, the interface's own dipole and the other properties are unchecked.", "properties": {"barrier for holes": {"bar": "missed, with an error in a change of 0.63 eV, where 0.5 was allowed and predicting no change gives 1.03", "least_change_taken_as_resolved": "0.65 eV"}}, "failed": {"barrier for electrons": "an error in a change of 1.63 eV, against a bar of 0.50 and 1.60 for predicting no change"}}, "known_limit": "Against 12 measured cases on GaN and SiC, ten of this method's conduction edges were within about 0.8 eV, as often high as low. MgO's was about 3 eV too low, and that of an oxide of Al and Ti 1.5 eV too high. So a change in the barrier for electrons between insulators was no better than predicting none.", "caveats": ["By our own rule, a cell is partly crystallised if its cations' strongest Bragg peak is over half a perfect crystal's. Glassy ones have 0.15 to 0.4 of it, and some lie between.", "The hybrid's gaps of these glasses can miss those of real films by about 2 eV either way. Silica's is 9.9 eV against a measured 8.9 (Afanas'ev and Stesmans, 2000), and MgO's barriers on GaN are 2.3 eV for holes and 0.1 for electrons, against a measured 1.2 and 2.8 (Supardan and colleagues, 2019)."], "why_null": "On GaN, this method put the conduction edge about 3 eV too low for MgO, and 1.5 eV too high for an oxide of Al and Ti, so it gives no barrier for electrons for insulators like those.", "against_photoemission": "This very pair wasn't compared. In the check's TiO₂ on GaN, the insulator's conduction edge over the channel's valence edge is 0.53 eV above one group's measured value, and the barrier for holes is 0.34 eV above one group's measured value. Nitrogen moves the valence edge, and this design may miss by another amount.", "quench_ps": 13.8, "partly_crystallised": false, "strongest_bragg_peak_of_the_cations": 0.263, "barriers_ev": {"electrons": null, "holes": 0.085}, "r2scan_gap_at_one_k_point_ev": 1.899, "largest_force_left_ev_angstrom": 0.077, "structure_from_learned_potential": {"lattice_angstrom": [[9.567, 5.524, 0.0], [-9.567, 5.524, 0.0], [0.0, 0.0, 45.651]], "sites_fractional": [["Ga", 0.001, 0.5008, 0.6131], ["Ga", 0.1655, 0.8334, 0.6141], ["Ga", 0.0055, 0.003, 0.6152], ["Ga", 0.1665, 0.3366, 0.6139], ["Ga", 0.3309, 0.6658, 0.6136], ["Ga", 0.3353, 0.172, 0.6177], ["Ga", 0.4974, 0.5002, 0.6137], ["Ga", 0.6622, 0.8309, 0.6138], ["Ga", 0.4987, 0.9991, 0.6135], ["Ga", 0.6658, 0.3335, 0.6156], ["Ga", 0.8358, 0.6725, 0.6142], ["Ga", 0.8335, 0.1675, 0.6128], ["N", 0.167, 0.6683, 0.5996], ["N", 0.3323, 0.0036, 0.6017], ["N", 0.1694, 0.1708, 0.601], ["N", 0.3321, 0.5013, 0.5996], ["N", 0.4976, 0.8317, 0.5994], ["N", 0.5004, 0.3348, 0.6009], ["N", 0.6657, 0.6655, 0.6004], ["N", 0.8338, 0.9976, 0.6016], ["N", 0.6655, 0.1672, 0.6005], ["N", 0.8325, 0.5021, 0.6017], ["N", 0.0014, 0.8367, 0.5997], ["N", 0.0004, 0.3344, 0.599], ["Ga", 0.167, 0.6671, 0.5573], ["Ga", 0.3329, 0.001, 0.5584], ["Ga", 0.1676, 0.1673, 0.5582], ["Ga", 0.333, 0.5001, 0.5573], ["Ga", 0.4995, 0.8328, 0.5572], ["Ga", 0.4996, 0.3329, 0.5582], ["Ga", 0.6664, 0.6662, 0.5577], ["Ga", 0.8339, 0.9994, 0.5581], ["Ga", 0.6664, 0.167, 0.5577], ["Ga", 0.8328, 0.5001, 0.5582], ["Ga", 0.0004, 0.834, 0.5575], ["Ga", 0.0007, 0.3337, 0.5571], ["N", 0.0, 0.5, 0.5437], ["N", 0.1667, 0.8333, 0.5437], ["N", 0.0, 0.0, 0.5437], ["N", 0.1667, 0.3333, 0.5437], ["N", 0.3333, 0.6667, 0.5437], ["N", 0.3333, 0.1667, 0.5437], ["N", 0.5, 0.5, 0.5437], ["N", 0.6667, 0.8333, 0.5437], ["N", 0.5, 0.0, 0.5437], ["N", 0.6667, 0.3333, 0.5437], ["N", 0.8333, 0.6667, 0.5437], ["N", 0.8333, 0.1667, 0.5437], ["Ga", 0.0, 0.5, 0.5008], ["Ga", 0.1667, 0.8333, 0.5008], ["Ga", 0.0, 0.0, 0.5008], ["Ga", 0.1667, 0.3333, 0.5008], ["Ga", 0.3333, 0.6667, 0.5008], ["Ga", 0.3333, 0.1667, 0.5008], ["Ga", 0.5, 0.5, 0.5008], ["Ga", 0.6667, 0.8333, 0.5008], ["Ga", 0.5, 0.0, 0.5008], ["Ga", 0.6667, 0.3333, 0.5008], ["Ga", 0.8333, 0.6667, 0.5008], ["Ga", 0.8333, 0.1667, 0.5008], ["N", 0.1667, 0.6667, 0.4868], ["N", 0.3333, 1.0, 0.4868], ["N", 0.1667, 0.1667, 0.4868], ["N", 0.3333, 0.5, 0.4868], ["N", 0.5, 0.8333, 0.4868], ["N", 0.5, 0.3333, 0.4868], ["N", 0.6667, 0.6667, 0.4868], ["N", 0.8333, 1.0, 0.4868], ["N", 0.6667, 0.1667, 0.4868], ["N", 0.8333, 0.5, 0.4868], ["N", 0.0, 0.8333, 0.4868], ["N", 1.0, 0.3333, 0.4868], ["Ga", 0.1667, 0.6667, 0.4439], ["Ga", 0.3333, 1.0, 0.4439], ["Ga", 0.1667, 0.1667, 0.4439], ["Ga", 0.3333, 0.5, 0.4439], ["Ga", 0.5, 0.8333, 0.4439], ["Ga", 0.5, 0.3333, 0.4439], ["Ga", 0.6667, 0.6667, 0.4439], ["Ga", 0.8333, 1.0, 0.4439], ["Ga", 0.6667, 0.1667, 0.4439], ["Ga", 0.8333, 0.5, 0.4439], ["Ga", 0.0, 0.8333, 0.4439], ["Ga", 1.0, 0.3333, 0.4439], ["N", 0.0, 0.5, 0.4299], ["N", 0.1667, 0.8333, 0.4299], ["N", 0.0, 0.0, 0.4299], ["N", 0.1667, 0.3333, 0.4299], ["N", 0.3333, 0.6667, 0.4299], ["N", 0.3333, 0.1667, 0.4299], ["N", 0.5, 0.5, 0.4299], ["N", 0.6667, 0.8333, 0.4299], ["N", 0.5, 0.0, 0.4299], ["N", 0.6667, 0.3333, 0.4299], ["N", 0.8333, 0.6667, 0.4299], ["N", 0.8333, 0.1667, 0.4299], ["Ga", 0.0, 0.5, 0.387], ["Ga", 0.1667, 0.8333, 0.387], ["Ga", 0.0, 0.0, 0.387], ["Ga", 0.1667, 0.3333, 0.387], ["Ga", 0.3333, 0.6667, 0.387], ["Ga", 0.3333, 0.1667, 0.387], ["Ga", 0.5, 0.5, 0.387], ["Ga", 0.6667, 0.8333, 0.387], ["Ga", 0.5, 0.0, 0.387], ["Ga", 0.6667, 0.3333, 0.387], ["Ga", 0.8333, 0.6667, 0.387], ["Ga", 0.8333, 0.1667, 0.387], ["N", 0.1667, 0.6667, 0.373], ["N", 0.3333, 1.0, 0.373], ["N", 0.1667, 0.1667, 0.373], ["N", 0.3333, 0.5, 0.373], ["N", 0.5, 0.8333, 0.373], ["N", 0.5, 0.3333, 0.373], ["N", 0.6667, 0.6667, 0.373], ["N", 0.8333, 1.0, 0.373], ["N", 0.6667, 0.1667, 0.373], ["N", 0.8333, 0.5, 0.373], ["N", 0.0, 0.8333, 0.373], ["N", 1.0, 0.3333, 0.373], ["H", 0.3333, 1.0, 0.3507], ["H", 0.1667, 0.1667, 0.3507], ["H", 0.3333, 0.5, 0.3507], ["H", 0.5, 0.8333, 0.3507], ["H", 0.6667, 0.6667, 0.3507], ["H", 0.6667, 0.1667, 0.3507], ["H", 0.8333, 0.5, 0.3507], ["H", 0.0, 0.8333, 0.3507], ["H", 1.0, 0.3333, 0.3507], ["Ga", 0.9969, 0.496, 0.0025], ["Ga", 0.1617, 0.8289, 0.0005], ["Ga", 0.004, 0.0022, 0.0006], ["Ga", 0.1629, 0.3319, 0.0029], ["Ga", 0.3296, 0.6672, 0.9992], ["Ga", 0.3353, 0.1679, 0.0019], ["Ga", 0.4991, 0.4974, 0.9981], ["Ga", 0.6652, 0.8307, 0.002], ["Ga", 0.5018, 0.0008, 0.0005], ["Ga", 0.6627, 0.3328, 0.9998], ["Ga", 0.8316, 0.6682, 0.9993], ["Ga", 0.8295, 0.1639, 1.0], ["N", 0.1646, 0.6632, 0.0151], ["N", 0.3324, 0.9978, 0.0133], ["N", 0.1674, 0.1667, 0.0153], ["N", 0.3328, 0.5014, 0.0125], ["N", 0.4974, 0.8311, 0.014], ["N", 0.4994, 0.3348, 0.0152], ["N", 0.6628, 0.6636, 0.0145], ["N", 0.8343, 0.9997, 0.0133], ["N", 0.6664, 0.1678, 0.0139], ["N", 0.8306, 0.4999, 0.0131], ["N", 0.9977, 0.8345, 0.0149], ["N", 0.9941, 0.3283, 0.0154], ["Ga", 0.167, 0.6665, 0.0574], ["Ga", 0.3331, 0.9995, 0.0568], ["Ga", 0.1667, 0.1661, 0.0577], ["Ga", 0.3346, 0.5011, 0.0564], ["Ga", 0.4992, 0.8327, 0.057], ["Ga", 0.5003, 0.3343, 0.0572], ["Ga", 0.6662, 0.6656, 0.0569], ["Ga", 0.8341, 0.0003, 0.0569], ["Ga", 0.6669, 0.1672, 0.0569], ["Ga", 0.8326, 0.5003, 0.0566], ["Ga", 0.9995, 0.8333, 0.0571], ["Ga", 0.9989, 0.3324, 0.0577], ["N", 0.0, 0.5, 0.0709], ["N", 0.1667, 0.8333, 0.0709], ["N", 0.0, 0.0, 0.0709], ["N", 0.1667, 0.3333, 0.0709], ["N", 0.3333, 0.6667, 0.0709], ["N", 0.3333, 0.1667, 0.0709], ["N", 0.5, 0.5, 0.0709], ["N", 0.6667, 0.8333, 0.0709], ["N", 0.5, 0.0, 0.0709], ["N", 0.6667, 0.3333, 0.0709], ["N", 0.8333, 0.6667, 0.0709], ["N", 0.8333, 0.1667, 0.0709], ["Ga", 0.0, 0.5, 0.1138], ["Ga", 0.1667, 0.8333, 0.1138], ["Ga", 0.0, 0.0, 0.1138], ["Ga", 0.1667, 0.3333, 0.1138], ["Ga", 0.3333, 0.6667, 0.1138], ["Ga", 0.3333, 0.1667, 0.1138], ["Ga", 0.5, 0.5, 0.1138], ["Ga", 0.6667, 0.8333, 0.1138], ["Ga", 0.5, 0.0, 0.1138], ["Ga", 0.6667, 0.3333, 0.1138], ["Ga", 0.8333, 0.6667, 0.1138], ["Ga", 0.8333, 0.1667, 0.1138], ["N", 0.1667, 0.6667, 0.1278], ["N", 0.3333, 1.0, 0.1278], ["N", 0.1667, 0.1667, 0.1278], ["N", 0.3333, 0.5, 0.1278], ["N", 0.5, 0.8333, 0.1278], ["N", 0.5, 0.3333, 0.1278], ["N", 0.6667, 0.6667, 0.1278], ["N", 0.8333, 1.0, 0.1278], ["N", 0.6667, 0.1667, 0.1278], ["N", 0.8333, 0.5, 0.1278], ["N", 0.0, 0.8333, 0.1278], ["N", 1.0, 0.3333, 0.1278], ["Ga", 0.1667, 0.6667, 0.1707], ["Ga", 0.3333, 1.0, 0.1707], ["Ga", 0.1667, 0.1667, 0.1707], ["Ga", 0.3333, 0.5, 0.1707], ["Ga", 0.5, 0.8333, 0.1707], ["Ga", 0.5, 0.3333, 0.1707], ["Ga", 0.6667, 0.6667, 0.1707], ["Ga", 0.8333, 1.0, 0.1707], ["Ga", 0.6667, 0.1667, 0.1707], ["Ga", 0.8333, 0.5, 0.1707], ["Ga", 0.0, 0.8333, 0.1707], ["Ga", 1.0, 0.3333, 0.1707], ["N", 0.0, 0.5, 0.1847], ["N", 0.1667, 0.8333, 0.1847], ["N", 0.0, 0.0, 0.1847], ["N", 0.1667, 0.3333, 0.1847], ["N", 0.3333, 0.6667, 0.1847], ["N", 0.3333, 0.1667, 0.1847], ["N", 0.5, 0.5, 0.1847], ["N", 0.6667, 0.8333, 0.1847], ["N", 0.5, 0.0, 0.1847], ["N", 0.6667, 0.3333, 0.1847], ["N", 0.8333, 0.6667, 0.1847], ["N", 0.8333, 0.1667, 0.1847], ["Ga", 0.0, 0.5, 0.2276], ["Ga", 0.1667, 0.8333, 0.2276], ["Ga", 0.0, 0.0, 0.2276], ["Ga", 0.1667, 0.3333, 0.2276], ["Ga", 0.3333, 0.6667, 0.2276], ["Ga", 0.3333, 0.1667, 0.2276], ["Ga", 0.5, 0.5, 0.2276], ["Ga", 0.6667, 0.8333, 0.2276], ["Ga", 0.5, 0.0, 0.2276], ["Ga", 0.6667, 0.3333, 0.2276], ["Ga", 0.8333, 0.6667, 0.2276], ["Ga", 0.8333, 0.1667, 0.2276], ["N", 0.1667, 0.6667, 0.2416], ["N", 0.3333, 1.0, 0.2416], ["N", 0.1667, 0.1667, 0.2416], ["N", 0.3333, 0.5, 0.2416], ["N", 0.5, 0.8333, 0.2416], ["N", 0.5, 0.3333, 0.2416], ["N", 0.6667, 0.6667, 0.2416], ["N", 0.8333, 1.0, 0.2416], ["N", 0.6667, 0.1667, 0.2416], ["N", 0.8333, 0.5, 0.2416], ["N", 0.0, 0.8333, 0.2416], ["N", 1.0, 0.3333, 0.2416], ["H", 0.3333, 1.0, 0.2639], ["H", 0.1667, 0.1667, 0.2639], ["H", 0.3333, 0.5, 0.2639], ["H", 0.5, 0.8333, 0.2639], ["H", 0.6667, 0.6667, 0.2639], ["H", 0.6667, 0.1667, 0.2639], ["H", 0.8333, 0.5, 0.2639], ["H", 0.0, 0.8333, 0.2639], ["H", 1.0, 0.3333, 0.2639], ["O", 0.6366, 0.9319, 0.7017], ["O", 0.7651, 0.3565, 0.8066], ["O", 0.703, 0.742, 0.7487], ["O", 0.6636, 0.8292, 0.9605], ["Al", 0.1255, 0.6377, 0.9457], ["O", 0.6529, 0.5952, 0.6992], ["O", 0.4463, 0.1665, 0.9077], ["O", 0.5, 0.0566, 0.8625], ["N", 0.5448, 0.8725, 0.9112], ["O", 0.5533, 0.8146, 0.8525], ["O", 0.0635, 0.6181, 0.91], ["Ti", 0.2221, 0.3927, 0.8917], ["Ti", 0.3215, 0.956, 0.7185], ["O", 0.6226, 0.3133, 0.9601], ["Ti", 0.8321, 0.905, 0.7654], ["N", 0.1861, 0.9984, 0.7019], ["Al", 0.1399, 0.3326, 0.7982], ["Ti", 0.9897, 0.3216, 0.6749], ["O", 0.438, 0.6526, 0.7046], ["Ti", 0.5003, 0.3292, 0.9384], ["O", 0.027, 0.1978, 0.7], ["Ti", 0.1824, 0.1493, 0.6814], ["O", 0.3168, 0.8078, 0.6982], ["O", 0.3183, 0.0034, 0.759], ["Ti", 0.0, 0.8337, 0.9437], ["O", 0.4558, 0.5195, 0.7553], ["O", 0.3423, 0.8423, 0.8056], ["O", 0.17, 0.3531, 0.6551], ["N", 0.9769, 0.8094, 0.9026], ["O", 0.9472, 0.9744, 0.8562], ["O", 0.321, 0.2271, 0.7556], ["O", 0.3042, 0.6876, 0.9578], ["O", 0.4683, 0.5037, 0.6537], ["O", 0.5846, 0.3396, 0.8504], ["N", 0.8254, 0.6963, 0.9585], ["N", 0.4971, 0.1063, 0.7105], ["O", 0.8469, 0.7234, 0.6535], ["Ti", 0.5967, 0.2567, 0.8853], ["Ti", 0.4077, 0.8596, 0.9357], ["O", 0.1251, 0.2951, 0.9631], ["O", 0.5995, 0.4009, 0.7696], ["Ti", 0.343, 0.5006, 0.6775], ["N", 0.3469, 0.1947, 0.6595], ["O", 0.1507, 0.1774, 0.8062], ["Al", 0.7996, 0.6855, 0.8188], ["N", 0.1715, 0.8071, 0.8595], ["O", 0.0208, 0.6794, 0.701], ["O", 0.9739, 0.315, 0.8091], ["O", 0.5432, 0.3554, 0.7175], ["Ti", 0.659, 0.6656, 0.9412], ["Ti", 0.4923, 0.7019, 0.8857], ["O", 0.4386, 0.5073, 0.8669], ["O", 0.6408, 0.1846, 0.7598], ["O", 0.6282, 0.8035, 0.6541], ["O", 0.267, 0.2877, 0.9149], ["Ti", 0.1841, 0.0639, 0.7771], ["Ti", 0.6377, 0.0487, 0.7304], ["Ti", 0.1476, 0.6442, 0.6796], ["Al", 0.1839, 0.189, 0.9466], ["Ti", 0.9034, 0.2974, 0.8784], ["Al", 0.3094, 0.6575, 0.7963], ["Ti", 0.4965, 0.2343, 0.7503], ["O", 0.3343, 0.1977, 0.9618], ["O", 0.8633, 0.1935, 0.6519], ["O", 0.0139, 0.4723, 0.9619], ["Al", 0.3037, 0.3675, 0.7416], ["N", 0.5167, 0.4976, 0.9563], ["N", 0.1227, 0.7882, 0.9609], ["O", 0.8481, 0.3052, 0.7049], ["O", 0.1412, 0.6049, 0.8116], ["Al", 0.4835, 0.5563, 0.7956], ["O", 0.0542, 0.0158, 0.655], ["O", 0.1561, 0.9475, 0.8082], ["N", 0.65, 0.688, 0.8989], ["O", 0.3204, 0.6558, 0.6553], ["O", 0.8228, 0.5521, 0.738], ["Al", 0.6008, 0.3565, 0.8095], ["Ti", 0.6623, 0.5494, 0.7374], ["Ti", 0.9354, 0.4788, 0.7226], ["O", 0.648, 0.3199, 0.6559], ["O", 0.8256, 0.8392, 0.8011], ["Ti", 0.4692, 0.0045, 0.7863], ["O", 0.2417, 0.0908, 0.8663], ["Ti", 0.4548, 0.7117, 0.7459], ["N", 0.6144, 0.538, 0.8175], ["O", 0.5285, 0.9937, 0.9603], ["O", 0.4719, 0.1745, 0.7978], ["O", 0.6167, 0.4244, 0.9025], ["Ti", 0.4871, 0.8344, 0.6764], ["O", 0.9202, 0.3727, 0.757], ["O", 0.3118, 0.5879, 0.8991], ["O", 0.7947, 0.1218, 0.8585], ["O", 0.1328, 0.7952, 0.6534], ["O", 0.2823, 0.6419, 0.757], ["N", 0.9355, 0.4709, 0.8602], ["Ti", 0.6042, 0.5194, 0.8657], ["O", 0.4954, 0.7202, 0.7895], ["Ti", 0.1491, 0.7858, 0.8198], ["O", 0.4935, 0.9637, 0.6529], ["Ti", 0.6238, 0.0017, 0.8467], ["O", 0.8296, 0.9683, 0.9126], ["Ti", 0.8015, 0.2259, 0.7834], ["O", 0.1344, 0.2826, 0.8579], ["N", 0.4994, 0.9112, 0.7519], ["Ti", 0.9498, 0.4776, 0.8207], ["Ti", 0.7362, 0.7526, 0.6795], ["O", 0.8882, 0.8611, 0.7006], ["N", 0.1355, 0.3161, 0.758], ["O", 0.0489, 0.018, 0.9587], ["O", 0.0227, 0.9773, 0.7582], ["Al", 0.9903, 0.3145, 0.9455], ["Ti", 0.9828, 0.2487, 0.7355], ["O", 0.3008, 0.4871, 0.8064], ["Ti", 0.7077, 0.9819, 0.935], ["N", 0.0385, 0.3353, 0.9071], ["Ti", 0.0314, 0.8419, 0.6819], ["O", 0.6412, 0.0537, 0.8074], ["O", 0.2966, 0.8983, 0.9131], ["Ti", 0.8476, 0.8403, 0.8848], ["O", 0.3002, 0.3506, 0.7031], ["N", 0.1038, 0.4958, 0.7053], ["O", 0.8082, 0.6781, 0.8583], ["O", 0.0197, 0.4942, 0.6531], ["N", 0.8215, 0.0877, 0.7569], ["O", 0.9462, 0.6566, 0.8135], ["Ti", 0.3179, 0.9868, 0.8788], ["O", 0.8336, 0.1624, 0.958], ["Ti", 0.5117, 0.2498, 0.682], ["Ti", 0.0054, 0.6696, 0.8796], ["Ti", 0.1158, 0.115, 0.8461], ["O", 0.7496, 0.2533, 0.9007]]}, "structure_after_r2scan": {"lattice_angstrom": [[9.567, 5.524, 0.0], [-9.567, 5.524, 0.0], [0.0, 0.0, 45.651]], "sites_fractional": [["Ga", 0.0032, 0.5019, 0.6133], ["Ga", 0.1673, 0.834, 0.6141], ["Ga", 0.0077, 0.0041, 0.6152], ["Ga", 0.1682, 0.3379, 0.6141], ["Ga", 0.3328, 0.6668, 0.6137], ["Ga", 0.3379, 0.1732, 0.6175], ["Ga", 0.4992, 0.5009, 0.6136], ["Ga", 0.664, 0.8318, 0.6137], ["Ga", 0.5004, 0.9997, 0.6137], ["Ga", 0.6676, 0.3344, 0.6154], ["Ga", 0.8377, 0.6739, 0.6141], ["Ga", 0.8351, 0.1684, 0.613], ["N", 0.1689, 0.669, 0.5996], ["N", 0.3343, 0.0043, 0.6017], ["N", 0.1715, 0.1722, 0.601], ["N", 0.3339, 0.5023, 0.5996], ["N", 0.4993, 0.8326, 0.5995], ["N", 0.5026, 0.3359, 0.6007], ["N", 0.6677, 0.6667, 0.6003], ["N", 0.8358, 0.9987, 0.6016], ["N", 0.6671, 0.1678, 0.6005], ["N", 0.8348, 0.5034, 0.6018], ["N", 0.0036, 0.8379, 0.5997], ["N", 0.0021, 0.3355, 0.5991], ["Ga", 0.1673, 0.6672, 0.5574], ["Ga", 0.3332, 0.0011, 0.5585], ["Ga", 0.1679, 0.1676, 0.5583], ["Ga", 0.3331, 0.5002, 0.5574], ["Ga", 0.4996, 0.833, 0.5573], ["Ga", 0.4998, 0.3331, 0.5582], ["Ga", 0.6667, 0.6664, 0.5577], ["Ga", 0.8342, 0.9996, 0.5582], ["Ga", 0.6665, 0.167, 0.5578], ["Ga", 0.8332, 0.5003, 0.5583], ["Ga", 0.0007, 0.8342, 0.5575], ["Ga", 0.001, 0.3339, 0.5572], ["N", 0.0, 0.5, 0.5437], ["N", 0.1667, 0.8333, 0.5437], ["N", 0.0, 0.0, 0.5437], ["N", 0.1667, 0.3333, 0.5437], ["N", 0.3333, 0.6667, 0.5437], ["N", 0.3333, 0.1667, 0.5437], ["N", 0.5, 0.5, 0.5437], ["N", 0.6667, 0.8333, 0.5437], ["N", 0.5, 0.0, 0.5437], ["N", 0.6667, 0.3333, 0.5437], ["N", 0.8333, 0.6667, 0.5437], ["N", 0.8333, 0.1667, 0.5437], ["Ga", 0.0, 0.5, 0.5008], ["Ga", 0.1667, 0.8333, 0.5008], ["Ga", 0.0, 0.0, 0.5008], ["Ga", 0.1667, 0.3333, 0.5008], ["Ga", 0.3333, 0.6667, 0.5008], ["Ga", 0.3333, 0.1667, 0.5008], ["Ga", 0.5, 0.5, 0.5008], ["Ga", 0.6667, 0.8333, 0.5008], ["Ga", 0.5, 0.0, 0.5008], ["Ga", 0.6667, 0.3333, 0.5008], ["Ga", 0.8333, 0.6667, 0.5008], ["Ga", 0.8333, 0.1667, 0.5008], ["N", 0.1667, 0.6667, 0.4868], ["N", 0.3333, 1.0, 0.4868], ["N", 0.1667, 0.1667, 0.4868], ["N", 0.3333, 0.5, 0.4868], ["N", 0.5, 0.8333, 0.4868], ["N", 0.5, 0.3333, 0.4868], ["N", 0.6667, 0.6667, 0.4868], ["N", 0.8333, 1.0, 0.4868], ["N", 0.6667, 0.1667, 0.4868], ["N", 0.8333, 0.5, 0.4868], ["N", 0.0, 0.8333, 0.4868], ["N", 1.0, 0.3333, 0.4868], ["Ga", 0.1667, 0.6667, 0.4439], ["Ga", 0.3333, 1.0, 0.4439], ["Ga", 0.1667, 0.1667, 0.4439], ["Ga", 0.3333, 0.5, 0.4439], ["Ga", 0.5, 0.8333, 0.4439], ["Ga", 0.5, 0.3333, 0.4439], ["Ga", 0.6667, 0.6667, 0.4439], ["Ga", 0.8333, 1.0, 0.4439], ["Ga", 0.6667, 0.1667, 0.4439], ["Ga", 0.8333, 0.5, 0.4439], ["Ga", 0.0, 0.8333, 0.4439], ["Ga", 1.0, 0.3333, 0.4439], ["N", 0.0, 0.5, 0.4299], ["N", 0.1667, 0.8333, 0.4299], ["N", 0.0, 0.0, 0.4299], ["N", 0.1667, 0.3333, 0.4299], ["N", 0.3333, 0.6667, 0.4299], ["N", 0.3333, 0.1667, 0.4299], ["N", 0.5, 0.5, 0.4299], ["N", 0.6667, 0.8333, 0.4299], ["N", 0.5, 0.0, 0.4299], ["N", 0.6667, 0.3333, 0.4299], ["N", 0.8333, 0.6667, 0.4299], ["N", 0.8333, 0.1667, 0.4299], ["Ga", 0.0, 0.5, 0.387], ["Ga", 0.1667, 0.8333, 0.387], ["Ga", 0.0, 0.0, 0.387], ["Ga", 0.1667, 0.3333, 0.387], ["Ga", 0.3333, 0.6667, 0.387], ["Ga", 0.3333, 0.1667, 0.387], ["Ga", 0.5, 0.5, 0.387], ["Ga", 0.6667, 0.8333, 0.387], ["Ga", 0.5, 0.0, 0.387], ["Ga", 0.6667, 0.3333, 0.387], ["Ga", 0.8333, 0.6667, 0.387], ["Ga", 0.8333, 0.1667, 0.387], ["N", 0.1667, 0.6667, 0.373], ["N", 0.3333, 1.0, 0.373], ["N", 0.1667, 0.1667, 0.373], ["N", 0.3333, 0.5, 0.373], ["N", 0.5, 0.8333, 0.373], ["N", 0.5, 0.3333, 0.373], ["N", 0.6667, 0.6667, 0.373], ["N", 0.8333, 1.0, 0.373], ["N", 0.6667, 0.1667, 0.373], ["N", 0.8333, 0.5, 0.373], ["N", 0.0, 0.8333, 0.373], ["N", 1.0, 0.3333, 0.373], ["H", 0.3333, 1.0, 0.3507], ["H", 0.1667, 0.1667, 0.3507], ["H", 0.3333, 0.5, 0.3507], ["H", 0.5, 0.8333, 0.3507], ["H", 0.6667, 0.6667, 0.3507], ["H", 0.6667, 0.1667, 0.3507], ["H", 0.8333, 0.5, 0.3507], ["H", 0.0, 0.8333, 0.3507], ["H", 1.0, 0.3333, 0.3507], ["Ga", 0.997, 0.4949, 0.0022], ["Ga", 0.1608, 0.8271, 0.0001], ["Ga", 0.0046, 0.0012, 0.0004], ["Ga", 0.1633, 0.3309, 0.0027], ["Ga", 0.3301, 0.6667, 0.9992], ["Ga", 0.3357, 0.1676, 0.0019], ["Ga", 0.4999, 0.4971, 0.9974], ["Ga", 0.6647, 0.8284, 0.0021], ["Ga", 0.502, 0.9993, 0.0002], ["Ga", 0.6622, 0.3315, 0.9993], ["Ga", 0.8313, 0.6673, 0.9989], ["Ga", 0.8294, 0.1626, 0.9998], ["N", 0.1645, 0.6619, 0.0151], ["N", 0.3327, 0.9968, 0.013], ["N", 0.1676, 0.166, 0.0154], ["N", 0.333, 0.5004, 0.0125], ["N", 0.4976, 0.8302, 0.0142], ["N", 0.5, 0.3344, 0.015], ["N", 0.6631, 0.6622, 0.0146], ["N", 0.8343, 0.9984, 0.0132], ["N", 0.6664, 0.1668, 0.0138], ["N", 0.8308, 0.4987, 0.0129], ["N", 0.9976, 0.8335, 0.0149], ["N", 0.9944, 0.3273, 0.0153], ["Ga", 0.1669, 0.6664, 0.0572], ["Ga", 0.3332, 0.9993, 0.0565], ["Ga", 0.1667, 0.1661, 0.0576], ["Ga", 0.3347, 0.501, 0.0561], ["Ga", 0.4991, 0.8326, 0.0569], ["Ga", 0.5005, 0.3345, 0.057], ["Ga", 0.6661, 0.6653, 0.0568], ["Ga", 0.8341, 0.0001, 0.0567], ["Ga", 0.6668, 0.1672, 0.0567], ["Ga", 0.8324, 0.5002, 0.0564], ["Ga", 0.9993, 0.8332, 0.057], ["Ga", 0.9989, 0.3323, 0.0576], ["N", 0.0, 0.5, 0.0709], ["N", 0.1667, 0.8333, 0.0709], ["N", 0.0, 0.0, 0.0709], ["N", 0.1667, 0.3333, 0.0709], ["N", 0.3333, 0.6667, 0.0709], ["N", 0.3333, 0.1667, 0.0709], ["N", 0.5, 0.5, 0.0709], ["N", 0.6667, 0.8333, 0.0709], ["N", 0.5, 0.0, 0.0709], ["N", 0.6667, 0.3333, 0.0709], ["N", 0.8333, 0.6667, 0.0709], ["N", 0.8333, 0.1667, 0.0709], ["Ga", 0.0, 0.5, 0.1138], ["Ga", 0.1667, 0.8333, 0.1138], ["Ga", 0.0, 0.0, 0.1138], ["Ga", 0.1667, 0.3333, 0.1138], ["Ga", 0.3333, 0.6667, 0.1138], ["Ga", 0.3333, 0.1667, 0.1138], ["Ga", 0.5, 0.5, 0.1138], ["Ga", 0.6667, 0.8333, 0.1138], ["Ga", 0.5, 0.0, 0.1138], ["Ga", 0.6667, 0.3333, 0.1138], ["Ga", 0.8333, 0.6667, 0.1138], ["Ga", 0.8333, 0.1667, 0.1138], ["N", 0.1667, 0.6667, 0.1278], ["N", 0.3333, 1.0, 0.1278], ["N", 0.1667, 0.1667, 0.1278], ["N", 0.3333, 0.5, 0.1278], ["N", 0.5, 0.8333, 0.1278], ["N", 0.5, 0.3333, 0.1278], ["N", 0.6667, 0.6667, 0.1278], ["N", 0.8333, 1.0, 0.1278], ["N", 0.6667, 0.1667, 0.1278], ["N", 0.8333, 0.5, 0.1278], ["N", 0.0, 0.8333, 0.1278], ["N", 1.0, 0.3333, 0.1278], ["Ga", 0.1667, 0.6667, 0.1707], ["Ga", 0.3333, 1.0, 0.1707], ["Ga", 0.1667, 0.1667, 0.1707], ["Ga", 0.3333, 0.5, 0.1707], ["Ga", 0.5, 0.8333, 0.1707], ["Ga", 0.5, 0.3333, 0.1707], ["Ga", 0.6667, 0.6667, 0.1707], ["Ga", 0.8333, 1.0, 0.1707], ["Ga", 0.6667, 0.1667, 0.1707], ["Ga", 0.8333, 0.5, 0.1707], ["Ga", 0.0, 0.8333, 0.1707], ["Ga", 1.0, 0.3333, 0.1707], ["N", 0.0, 0.5, 0.1847], ["N", 0.1667, 0.8333, 0.1847], ["N", 0.0, 0.0, 0.1847], ["N", 0.1667, 0.3333, 0.1847], ["N", 0.3333, 0.6667, 0.1847], ["N", 0.3333, 0.1667, 0.1847], ["N", 0.5, 0.5, 0.1847], ["N", 0.6667, 0.8333, 0.1847], ["N", 0.5, 0.0, 0.1847], ["N", 0.6667, 0.3333, 0.1847], ["N", 0.8333, 0.6667, 0.1847], ["N", 0.8333, 0.1667, 0.1847], ["Ga", 0.0, 0.5, 0.2276], ["Ga", 0.1667, 0.8333, 0.2276], ["Ga", 0.0, 0.0, 0.2276], ["Ga", 0.1667, 0.3333, 0.2276], ["Ga", 0.3333, 0.6667, 0.2276], ["Ga", 0.3333, 0.1667, 0.2276], ["Ga", 0.5, 0.5, 0.2276], ["Ga", 0.6667, 0.8333, 0.2276], ["Ga", 0.5, 0.0, 0.2276], ["Ga", 0.6667, 0.3333, 0.2276], ["Ga", 0.8333, 0.6667, 0.2276], ["Ga", 0.8333, 0.1667, 0.2276], ["N", 0.1667, 0.6667, 0.2416], ["N", 0.3333, 1.0, 0.2416], ["N", 0.1667, 0.1667, 0.2416], ["N", 0.3333, 0.5, 0.2416], ["N", 0.5, 0.8333, 0.2416], ["N", 0.5, 0.3333, 0.2416], ["N", 0.6667, 0.6667, 0.2416], ["N", 0.8333, 1.0, 0.2416], ["N", 0.6667, 0.1667, 0.2416], ["N", 0.8333, 0.5, 0.2416], ["N", 0.0, 0.8333, 0.2416], ["N", 1.0, 0.3333, 0.2416], ["H", 0.3333, 1.0, 0.2639], ["H", 0.1667, 0.1667, 0.2639], ["H", 0.3333, 0.5, 0.2639], ["H", 0.5, 0.8333, 0.2639], ["H", 0.6667, 0.6667, 0.2639], ["H", 0.6667, 0.1667, 0.2639], ["H", 0.8333, 0.5, 0.2639], ["H", 0.0, 0.8333, 0.2639], ["H", 1.0, 0.3333, 0.2639], ["O", 0.6426, 0.9326, 0.7017], ["O", 0.7781, 0.3621, 0.8062], ["O", 0.7167, 0.7471, 0.7487], ["O", 0.6603, 0.8206, 0.9611], ["Al", 0.1293, 0.6365, 0.9459], ["O", 0.6614, 0.5992, 0.6987], ["O", 0.4479, 0.1686, 0.9083], ["O", 0.5074, 0.0617, 0.8628], ["N", 0.5547, 0.8723, 0.9114], ["O", 0.5639, 0.8247, 0.8522], ["O", 0.0874, 0.6211, 0.9092], ["Ti", 0.2177, 0.3887, 0.8927], ["Ti", 0.3266, 0.9629, 0.7172], ["O", 0.6236, 0.3139, 0.9598], ["Ti", 0.8457, 0.9111, 0.7649], ["N", 0.189, 0.0021, 0.7019], ["Al", 0.153, 0.337, 0.7979], ["Ti", 0.9903, 0.3239, 0.6749], ["O", 0.4449, 0.6548, 0.7041], ["Ti", 0.5001, 0.327, 0.9377], ["O", 0.0317, 0.2033, 0.6997], ["Ti", 0.1882, 0.1526, 0.6807], ["O", 0.3237, 0.8121, 0.6985], ["O", 0.328, 0.0016, 0.7582], ["Ti", 0.9994, 0.8311, 0.9431], ["O", 0.4691, 0.5234, 0.7547], ["O", 0.357, 0.8469, 0.8057], ["O", 0.1747, 0.3557, 0.6551], ["N", 0.9839, 0.8034, 0.9023], ["O", 0.9602, 0.9827, 0.8574], ["O", 0.3333, 0.2282, 0.7547], ["O", 0.306, 0.6856, 0.9582], ["O", 0.4737, 0.5066, 0.6534], ["O", 0.5927, 0.3446, 0.8492], ["N", 0.8249, 0.6959, 0.9584], ["N", 0.5051, 0.1133, 0.7104], ["O", 0.8535, 0.728, 0.6533], ["Ti", 0.5955, 0.2631, 0.8847], ["Ti", 0.4141, 0.8564, 0.9352], ["O", 0.1257, 0.2934, 0.963], ["O", 0.6138, 0.4054, 0.7686], ["Ti", 0.347, 0.5015, 0.6771], ["N", 0.3541, 0.2006, 0.6592], ["O", 0.1621, 0.1807, 0.806], ["Al", 0.8141, 0.6922, 0.8171], ["N", 0.1854, 0.809, 0.8591], ["O", 0.0284, 0.6839, 0.7008], ["O", 0.9866, 0.3188, 0.8087], ["O", 0.5522, 0.3624, 0.7172], ["Ti", 0.6601, 0.6639, 0.94], ["Ti", 0.5003, 0.6989, 0.8836], ["O", 0.4595, 0.5293, 0.8614], ["O", 0.6513, 0.1864, 0.7595], ["O", 0.6316, 0.8054, 0.6538], ["O", 0.2664, 0.2829, 0.9149], ["Ti", 0.1973, 0.0682, 0.7767], ["Ti", 0.6497, 0.0556, 0.7293], ["Ti", 0.1536, 0.6474, 0.6799], ["Al", 0.1847, 0.1873, 0.9465], ["Ti", 0.9012, 0.3037, 0.8786], ["Al", 0.324, 0.6637, 0.7957], ["Ti", 0.5107, 0.2387, 0.7496], ["O", 0.3356, 0.1994, 0.9621], ["O", 0.8658, 0.1937, 0.652], ["O", 0.0143, 0.4708, 0.9617], ["Al", 0.319, 0.3703, 0.7409], ["N", 0.5173, 0.4997, 0.9558], ["N", 0.1185, 0.7829, 0.9609], ["O", 0.8502, 0.3124, 0.7038], ["O", 0.1533, 0.6093, 0.8099], ["Al", 0.4957, 0.5609, 0.795], ["O", 0.0595, 0.0191, 0.6549], ["O", 0.1717, 0.9511, 0.8076], ["N", 0.6573, 0.688, 0.8973], ["O", 0.3255, 0.6589, 0.6553], ["O", 0.8353, 0.56, 0.738], ["Al", 0.6137, 0.3613, 0.8081], ["Ti", 0.6732, 0.5546, 0.737], ["Ti", 0.9426, 0.4822, 0.7228], ["O", 0.6536, 0.3232, 0.6556], ["O", 0.8414, 0.8489, 0.8009], ["Ti", 0.4808, 0.009, 0.7854], ["O", 0.2533, 0.0936, 0.8654], ["Ti", 0.4689, 0.7185, 0.7451], ["N", 0.6308, 0.5435, 0.8156], ["O", 0.5322, 0.9893, 0.9605], ["O", 0.4818, 0.1797, 0.7966], ["O", 0.6115, 0.4262, 0.9022], ["Ti", 0.4928, 0.836, 0.6762], ["O", 0.9323, 0.3771, 0.7565], ["O", 0.3246, 0.582, 0.8995], ["O", 0.8025, 0.1288, 0.8598], ["O", 0.1395, 0.7994, 0.6534], ["O", 0.2978, 0.6522, 0.7564], ["N", 0.9477, 0.4786, 0.8593], ["Ti", 0.6178, 0.529, 0.8633], ["O", 0.509, 0.7246, 0.7889], ["Ti", 0.163, 0.7892, 0.8189], ["O", 0.4974, 0.9657, 0.653], ["Ti", 0.6319, 0.0093, 0.8465], ["O", 0.8369, 0.9542, 0.915], ["Ti", 0.8131, 0.225, 0.7832], ["O", 0.153, 0.2909, 0.8577], ["N", 0.519, 0.9189, 0.7522], ["Ti", 0.9614, 0.4819, 0.8192], ["Ti", 0.742, 0.7565, 0.6791], ["O", 0.8942, 0.8647, 0.7003], ["N", 0.152, 0.3221, 0.7577], ["O", 0.0519, 0.0161, 0.9591], ["O", 0.0356, 0.9806, 0.7579], ["Al", 0.9903, 0.3123, 0.9456], ["Ti", 0.0002, 0.2601, 0.7357], ["O", 0.3135, 0.4919, 0.8056], ["Ti", 0.7122, 0.9748, 0.9355], ["N", 0.0357, 0.3302, 0.9071], ["Ti", 0.0353, 0.8438, 0.6816], ["O", 0.6538, 0.0615, 0.8076], ["O", 0.3063, 0.9001, 0.9132], ["Ti", 0.8576, 0.8407, 0.8841], ["O", 0.3077, 0.3524, 0.7027], ["N", 0.1114, 0.4976, 0.7054], ["O", 0.8156, 0.6866, 0.8565], ["O", 0.0252, 0.4974, 0.6532], ["N", 0.8366, 0.0967, 0.7569], ["O", 0.9602, 0.6625, 0.8128], ["Ti", 0.3249, 0.9864, 0.8785], ["O", 0.8353, 0.1601, 0.9582], ["Ti", 0.5191, 0.257, 0.6818], ["Ti", 0.0241, 0.6703, 0.8795], ["Ti", 0.1281, 0.1212, 0.846], ["O", 0.7525, 0.271, 0.9005]]}, "definitions": "The barrier for holes is the channel's valence edge less the insulator's, and that for electrons is the insulator's conduction edge less the channel's. By our own rule, the glass's valence edge passes over one filled level for every 20 anions, which in oxides usually puts it 0.2 to 0.7 eV under the highest, and with nitrogen can put it further. Its conduction edge passes over up to as many empty levels that are spread over fewer than ten atoms.", "run_times": ["r²SCAN and HSE06 on the channel's crystal (4 atoms): 11 s on 16 vCPUs (Intel Xeon).", "melt, quench and vibrations of the glass with PET-MAD, 6 runs (109 atoms): 1,982 to 2,164 s each on 4 vCPUs (AMD EPYC).", "r²SCAN relaxation of the glass in the DFT code, 6 runs (109 atoms): 242 to 637 s each on 16 vCPUs (AMD EPYC).", "levels of the glass in the DFT code, once with HSE06 and twice with dielectric-dependent PBE0, 6 runs (109 atoms): 271 to 1,607 s each on 16 vCPUs (AMD EPYC, Intel Xeon).", "melt and quench of the insulator on the channel with PET-MAD, 10 runs (299 atoms): 1,176 to 2,366 s each on 16 vCPUs (AMD EPYC).", "r²SCAN relaxation of the stack in the DFT code, 10 runs (389 atoms): 447 to 1,039 s each on 16 vCPUs (AMD EPYC, Intel Xeon)."]}